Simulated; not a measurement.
{"material": "amorphous Mg₀.₈Nb₀.₂O₁.₁₁N₀.₁₂ on monolayer MoTe₂", "family": "amorphous insulators on monolayer channels", "design": {"channel": "MoTe2", "host": "Mg", "guest": "Nb", "share": 0.2, "nitrogen": 0.1}, "what": "one periodic stack of amorphous Mg₀.₈Nb₀.₂O₁.₁₁N₀.₁₂ and monolayer MoTe₂, with two interfaces", "formula": "Mg60Mo12Nb15H8N9O88Te24", "method": "A stack is periodic, with one perfect trigonal prismatic sheet of 12 formula units between the two faces of a film of the insulator. The film was melted and quenched alone by the learned potential PET-MAD, with every mass set to 25 u, and four hydrogens on each face, which extra anions balance (two H₂O in an oxide). Restraints kept it within 21 Å, the anions apart, and each hydrogen on an anion near its face. That potential, with D3's dispersion, laid the sheet on the film and set the stack's height. Then r²SCAN+rVV10 relaxed its atoms for up to about eight steps at Γ, and r²SCAN at one other k-point lined up the sheet and the film's middle by the potentials at their atoms. The insulator's edges are medians over 6 cells of the glass alone, which PET-MAD quenched and r²SCAN relaxed. They are from PBE0 with 1/ε∞ of exact exchange, in one snapshot of PET-MAD's zero-point and 300 K vibrations. The sheet is cut from the 2H crystal, as r²SCAN+rVV10 relaxes that. Its edges are the free sheet's in HSE06, each moved as spin–orbit coupling moves r²SCAN's. The code is our DFT code, but for the crystal, the spin–orbit shifts and the glass's ε∞, which are VASP's.", "check_against_measurements": {"summary": "This method failed its check, against 20 barriers for holes by photoemission on MoS₂ and WS₂ of one or more layers. A change of insulator was 1.31 eV off (root mean square), where 0.5 was allowed and predicting no change gives 1.28. The values were 1.0 eV off, and the worst, one each of TiO₂ and ZnO, 2.5 eV. Three changes of channel on silica were 0.95 eV off, against 0.57. Six conduction edges by internal photoemission were from 0.4 eV too low to 1.4 eV too high. These figures are from before hydrogen was tethered to the anions in the melt. The channel's gap, which the barrier for electrons subtracts, is unchecked, as are the density, the permittivity and the bonds.", "properties": {}}, "caveats": ["The barriers rest on the dipoles of the film's faces, which the potential and the assumed amount of hydrogen set, and the standard errors leave that out. The potential feels no long-range field, and nothing keeps a film unpolarised. So a stack's barriers are for the film's middle, between faces whose own can differ by 2 eV. An insulator that is grown on a sheet may meet it quite differently, and its screening of the sheet's gap isn't included.", "A stack has a gap if r²SCAN gives it over 0.3 eV at its one k-point. The others are averaged in, and the mean is unsound if they are the majority.", "By our own rule, a cell is partly crystallised if its cations' strongest Bragg peak is over half a perfect crystal's. Glassy ones have 0.15 to 0.4 of it, and some lie between.", "The hybrid's gaps of these glasses can miss those of real films by about 2 eV either way. Silica's is 9.9 eV against a measured 8.9 (Afanas'ev and Stesmans, 2000).", "The quick quench leaves defects in some films, such as molecules of water, or silicon with under four anions."], "this_stack": {"electron_barrier_ev": 2.074, "hole_barrier_ev": 1.964, "r2scan_gap_at_one_k_point_ev": 1.512}, "mean_of_all_stacks": {"electron_barrier_ev": 2.104, "hole_barrier_ev": 1.933, "percent_with_a_gap": 100.0}, "partly_crystallised": false, "strongest_bragg_peak_of_the_cations": 0.195, "closest_pair_across_without_hydrogen": {"atoms": "Te–O", "angstrom": 3.1}, "hydrogens_on_no_anion": 0, "oxygens_with_two_or_more_hydrogens": 0, "quench_ps": 15.3, "structure_from_learned_potential": {"lattice_angstrom": [[12.271, 0.0, 0.0], [-6.135, 10.627, 0.0], [0.0, 0.0, 25.877]], "sites_fractional": [["Mo", 0.1719, 0.6914, 0.0656], ["Te", 0.8397, 0.3578, 0.9967], ["Te", 0.8376, 0.3567, 0.1346], ["Mo", 0.3383, 0.0226, 0.0668], ["Te", 0.0045, 0.6907, 0.9963], ["Te", 0.0066, 0.6921, 0.1355], ["Mo", 0.1731, 0.1895, 0.0678], ["Te", 0.8355, 0.8549, 0.9984], ["Te", 0.8389, 0.8579, 0.1363], ["Mo", 0.3386, 0.5253, 0.067], ["Te", 0.0085, 0.1908, 0.9982], ["Te", 0.0058, 0.1906, 0.1359], ["Mo", 0.5059, 0.8574, 0.0665], ["Te", 0.1725, 0.5242, 0.9966], ["Te", 0.1721, 0.5262, 0.1353], ["Mo", 0.5076, 0.3578, 0.0678], ["Te", 0.1707, 0.0216, 0.998], ["Te", 0.1721, 0.0222, 0.1367], ["Mo", 0.6711, 0.689, 0.0679], ["Te", 0.3404, 0.3583, 0.9992], ["Te", 0.3395, 0.3581, 0.1367], ["Mo", 0.8389, 0.0243, 0.0668], ["Te", 0.5056, 0.6897, 0.9974], ["Te", 0.5047, 0.6908, 0.1364], ["Mo", 0.6721, 0.1898, 0.0657], ["Te", 0.3393, 0.8571, 0.9965], ["Te", 0.3382, 0.856, 0.1356], ["Mo", 0.84, 0.5252, 0.0667], ["Te", 0.5045, 0.1905, 0.9971], ["Te", 0.506, 0.1891, 0.1358], ["Mo", 0.0047, 0.8569, 0.0668], ["Te", 0.6732, 0.5239, 0.998], ["Te", 0.6741, 0.5238, 0.1374], ["Mo", 0.0067, 0.358, 0.0663], ["Te", 0.6724, 0.0238, 0.9965], ["Te", 0.6723, 0.0246, 0.1356], ["Mg", 0.2315, 0.028, 0.6397], ["O", 0.7106, 0.2364, 0.4685], ["Mg", 0.8593, 0.0241, 0.5532], ["O", 0.261, 0.1776, 0.8868], ["O", 0.445, 0.7006, 0.3718], ["O", 0.4184, 0.5948, 0.8057], ["N", 0.9287, 0.8964, 0.8751], ["O", 0.7093, 0.9699, 0.3997], ["Mg", 0.923, 0.8013, 0.366], ["O", 0.0316, 0.7285, 0.3952], ["Mg", 0.999, 0.6932, 0.2806], ["N", 0.7783, 0.4995, 0.661], ["O", 0.5999, 0.3263, 0.858], ["Mg", 0.8544, 0.7841, 0.4918], ["O", 0.0267, 0.3691, 0.2346], ["O", 0.2275, 0.5159, 0.7408], ["Mg", 0.8813, 0.079, 0.3737], ["O", 0.7768, 0.4013, 0.5479], ["O", 0.328, 0.6049, 0.5006], ["O", 0.7421, 0.6018, 0.5153], ["Mg", 0.3333, 0.068, 0.8664], ["Mg", 0.4173, 0.9957, 0.7778], ["O", 0.7332, 0.0729, 0.5305], ["N", 0.9435, 0.2258, 0.427], ["Nb", 0.8797, 0.8917, 0.6476], ["O", 0.461, 0.9185, 0.5589], ["O", 0.1062, 0.3558, 0.8574], ["O", 0.1084, 0.8366, 0.6541], ["Nb", 0.1582, 0.7641, 0.8215], ["O", 0.5487, 0.5327, 0.8861], ["O", 0.6547, 0.8657, 0.8743], ["O", 0.7278, 0.462, 0.7704], ["Mg", 0.4077, 0.3465, 0.6253], ["Mg", 0.3602, 0.0125, 0.4152], ["Mg", 0.4102, 0.8681, 0.6299], ["Mg", 0.3726, 0.2989, 0.4491], ["O", 0.2553, 0.1234, 0.7049], ["O", 0.0185, 0.0286, 0.702], ["Nb", 0.3879, 0.0326, 0.5509], ["Mg", 0.0559, 0.2583, 0.275], ["Nb", 0.919, 0.5521, 0.387], ["Mg", 0.0517, 0.4164, 0.71], ["Mg", 0.5868, 0.7081, 0.6516], ["N", 0.9588, 0.5266, 0.4572], ["O", 0.9733, 0.6098, 0.5938], ["O", 0.7842, 0.1149, 0.7195], ["Nb", 0.6505, 0.9559, 0.7258], ["Mg", 0.074, 0.3859, 0.3819], ["O", 0.4737, 0.3962, 0.7718], ["O", 0.2777, 0.8268, 0.7594], ["O", 0.9891, 0.9372, 0.5915], ["O", 0.7537, 0.8593, 0.5145], ["Mg", 0.8962, 0.3409, 0.4742], ["O", 0.2853, 0.0497, 0.3001], ["O", 0.019, 0.5931, 0.7237], ["O", 0.5519, 0.386, 0.4647], ["Mg", 0.6695, 0.567, 0.4427], ["Mg", 0.6771, 0.1964, 0.5475], ["Mg", 0.1223, 0.2036, 0.8643], ["O", 0.7241, 0.3623, 0.2769], ["Mg", 0.1379, 0.0908, 0.4148], ["O", 0.6391, 0.2028, 0.3671], ["O", 0.2311, 0.1993, 0.3533], ["Nb", 0.1289, 0.0467, 0.3087], ["Mg", 0.5768, 0.6831, 0.8519], ["O", 0.2298, 0.6624, 0.8323], ["Nb", 0.3966, 0.5992, 0.4328], ["N", 0.06, 0.4066, 0.5189], ["O", 0.4871, 0.3907, 0.3213], ["O", 0.8878, 0.4038, 0.8421], ["Mg", 0.6028, 0.4128, 0.5371], ["Mg", 0.9064, 0.5189, 0.7843], ["Mg", 0.0755, 0.5121, 0.2817], ["Mg", 0.9434, 0.6751, 0.6741], ["Mg", 0.1395, 0.5968, 0.5941], ["O", 0.7933, 0.7523, 0.42], ["Nb", 0.9237, 0.2793, 0.8373], ["O", 0.3504, 0.4332, 0.4138], ["O", 0.1841, 0.6991, 0.5262], ["O", 0.8501, 0.624, 0.3271], ["O", 0.2162, 0.8811, 0.8714], ["O", 0.3633, 0.8814, 0.3729], ["N", 0.508, 0.1982, 0.5431], ["Mg", 0.1672, 0.2153, 0.673], ["O", 0.6981, 0.8443, 0.7008], ["Mg", 0.2806, 0.6963, 0.3567], ["O", 0.2466, 0.2021, 0.6113], ["Mg", 0.6764, 0.8161, 0.4421], ["Mg", 0.3234, 0.3883, 0.3388], ["O", 0.8698, 0.1668, 0.3074], ["Mg", 0.7919, 0.2811, 0.3244], ["Mg", 0.1738, 0.7525, 0.6981], ["Mg", 0.6458, 0.6699, 0.5524], ["O", 0.8201, 0.9619, 0.7838], ["O", 0.032, 0.2555, 0.6733], ["O", 0.516, 0.8314, 0.4645], ["O", 0.4362, 0.1927, 0.4081], ["O", 0.9843, 0.6584, 0.8338], ["Mg", 0.522, 0.8849, 0.3917], ["O", 0.3282, 0.3955, 0.6877], ["Mg", 0.3879, 0.5576, 0.5624], ["O", 0.9349, 0.1322, 0.8785], ["Mg", 0.5867, 0.9775, 0.8538], ["Mg", 0.9042, 0.7594, 0.8257], ["Mg", 0.5547, 0.1477, 0.6687], ["Mg", 0.4135, 0.2181, 0.7448], ["Mg", 0.6184, 0.4799, 0.8279], ["Mg", 0.3697, 0.7199, 0.7681], ["O", 0.0032, 0.7812, 0.5079], ["N", 0.5944, 0.5781, 0.705], ["O", 0.8257, 0.0095, 0.6286], ["O", 0.552, 0.9674, 0.6757], ["Mg", 0.2225, 0.503, 0.8187], ["Nb", 0.4257, 0.5111, 0.7391], ["O", 0.3929, 0.0262, 0.6308], ["O", 0.9604, 0.5506, 0.2385], ["O", 0.4999, 0.479, 0.5738], ["O", 0.54, 0.1576, 0.7467], ["Mg", 0.8987, 0.593, 0.5206], ["O", 0.0655, 0.8618, 0.7814], ["O", 0.2964, 0.0749, 0.7926], ["O", 0.4816, 0.0514, 0.8494], ["Mg", 0.6271, 0.21, 0.8173], ["Mg", 0.6729, 0.4702, 0.3194], ["O", 0.7456, 0.1411, 0.8366], ["O", 0.2361, 0.4946, 0.6035], ["O", 0.0479, 0.8646, 0.3017], ["O", 0.0909, 0.1342, 0.7936], ["O", 0.5529, 0.6303, 0.462], ["O", 0.9524, 0.4373, 0.3464], ["Nb", 0.8303, 0.9657, 0.8552], ["Mg", 0.8488, 0.1736, 0.6492], ["O", 0.2172, 0.9966, 0.561], ["Mg", 0.7346, 0.7383, 0.7447], ["O", 0.5311, 0.8972, 0.7824], ["Nb", 0.6217, 0.2899, 0.4234], ["Mg", 0.2924, 0.577, 0.6683], ["Mg", 0.1346, 0.8348, 0.4576], ["O", 0.7317, 0.2388, 0.6268], ["Mg", 0.1492, 0.1159, 0.5512], ["N", 0.2064, 0.5617, 0.4139], ["O", 0.261, 0.7114, 0.6474], ["Mg", 0.6012, 0.8844, 0.5373], ["Nb", 0.6433, 0.4529, 0.7076], ["O", 0.9901, 0.4187, 0.6342], ["O", 0.9923, 0.0049, 0.364], ["O", 0.7504, 0.7486, 0.6156], ["O", 0.0237, 0.1735, 0.5527], ["O", 0.3273, 0.9385, 0.4826], ["Mg", 0.2062, 0.8675, 0.3382], ["O", 0.4501, 0.6751, 0.7051], ["O", 0.1971, 0.1917, 0.4767], ["Mg", 0.4012, 0.2112, 0.3344], ["Mg", 0.3648, 0.8011, 0.502], ["O", 0.1559, 0.6913, 0.3079], ["Nb", 0.1326, 0.5557, 0.4809], ["O", 0.5259, 0.7258, 0.5835], ["Nb", 0.1343, 0.0284, 0.7587], ["Nb", 0.8454, 0.4285, 0.6155], ["Mg", 0.9527, 0.1301, 0.7398], ["O", 0.1856, 0.9653, 0.4021], ["Mg", 0.069, 0.8241, 0.5779], ["O", 0.72, 0.6798, 0.8145], ["N", 0.733, 0.4562, 0.3971], ["Mg", 0.0707, 0.253, 0.4852], ["O", 0.1691, 0.3981, 0.319], ["O", 0.8759, 0.7759, 0.7025], ["O", 0.9667, 0.2955, 0.7689], ["O", 0.0879, 0.1222, 0.2578], ["Mg", 0.0833, 0.3338, 0.5925], ["Mg", 0.7529, 0.0969, 0.4546], ["O", 0.515, 0.304, 0.6746], ["H", 0.663, 0.3109, 0.2514], ["H", 0.9613, 0.3591, 0.2116], ["H", 0.8733, 0.4858, 0.2432], ["H", 0.8224, 0.1077, 0.2804], ["H", 0.9909, 0.91, 0.9036], ["H", 0.4757, 0.472, 0.9045], ["H", 0.3018, 0.2291, 0.9167], ["H", 0.5919, 0.3144, 0.8947]]}, "structure_after_r2scan": {"lattice_angstrom": [[12.271, 0.0, 0.0], [-6.135, 10.627, 0.0], [0.0, 0.0, 25.877]], "sites_fractional": [["Mo", 0.1668, 0.7043, 0.0676], ["Te", 0.8349, 0.372, 0.9989], ["Te", 0.8314, 0.3686, 0.1357], ["Mo", 0.3323, 0.0365, 0.068], ["Te", 0.9994, 0.7045, 0.9982], ["Te", 0.0018, 0.7072, 0.1376], ["Mo", 0.1681, 0.2013, 0.0687], ["Te", 0.8298, 0.8687, 0.9996], ["Te", 0.8323, 0.8711, 0.1376], ["Mo", 0.3321, 0.5392, 0.0683], ["Te", 0.0032, 0.2054, 0.9998], ["Te", 0.0002, 0.2019, 0.1364], ["Mo", 0.5017, 0.8718, 0.0678], ["Te", 0.1669, 0.5384, 0.9976], ["Te", 0.1673, 0.5401, 0.138], ["Mo", 0.5036, 0.3729, 0.0688], ["Te", 0.1645, 0.0343, 0.9989], ["Te", 0.1669, 0.0353, 0.1386], ["Mo", 0.6646, 0.701, 0.0689], ["Te", 0.3348, 0.3719, 0.0006], ["Te", 0.3339, 0.3715, 0.1378], ["Mo", 0.8314, 0.0374, 0.0675], ["Te", 0.4996, 0.7032, 0.9987], ["Te", 0.4991, 0.7044, 0.1379], ["Mo", 0.6651, 0.2014, 0.0669], ["Te", 0.3342, 0.8706, 0.9982], ["Te", 0.3338, 0.8706, 0.1373], ["Mo", 0.8342, 0.5394, 0.0689], ["Te", 0.4989, 0.2046, 0.9987], ["Te", 0.5002, 0.203, 0.1374], ["Mo", 0.9996, 0.8713, 0.0681], ["Te", 0.6694, 0.5379, 0.9988], ["Te", 0.6682, 0.5377, 0.1393], ["Mo", 0.0034, 0.373, 0.0683], ["Te", 0.6663, 0.0372, 0.997], ["Te", 0.6669, 0.0381, 0.1375], ["Mg", 0.2324, 0.0251, 0.6397], ["O", 0.7118, 0.2341, 0.4677], ["Mg", 0.8608, 0.0212, 0.5533], ["O", 0.2654, 0.1784, 0.8876], ["O", 0.4449, 0.6966, 0.3711], ["O", 0.421, 0.5914, 0.8048], ["N", 0.9266, 0.8921, 0.8761], ["O", 0.7099, 0.9653, 0.3987], ["Mg", 0.9232, 0.7983, 0.3649], ["O", 0.0351, 0.728, 0.3946], ["Mg", 0.9989, 0.6915, 0.2787], ["N", 0.7793, 0.4929, 0.6623], ["O", 0.6012, 0.3234, 0.859], ["Mg", 0.8569, 0.7821, 0.4908], ["O", 0.0196, 0.364, 0.234], ["O", 0.2281, 0.514, 0.7404], ["Mg", 0.8817, 0.0755, 0.3727], ["O", 0.7777, 0.3999, 0.5476], ["O", 0.3309, 0.6035, 0.4992], ["O", 0.7437, 0.5997, 0.5142], ["Mg", 0.334, 0.0654, 0.8659], ["Mg", 0.4193, 0.9936, 0.7778], ["O", 0.7355, 0.071, 0.5303], ["N", 0.9437, 0.2227, 0.4258], ["Nb", 0.8821, 0.8889, 0.6482], ["O", 0.4624, 0.915, 0.5594], ["O", 0.1088, 0.354, 0.8573], ["O", 0.1088, 0.8338, 0.6546], ["Nb", 0.1597, 0.7617, 0.8218], ["O", 0.5441, 0.5282, 0.8862], ["O", 0.6557, 0.8639, 0.8749], ["O", 0.7288, 0.4574, 0.7716], ["Mg", 0.4093, 0.3438, 0.625], ["Mg", 0.3623, 0.0102, 0.4148], ["Mg", 0.4128, 0.8655, 0.6306], ["Mg", 0.3743, 0.2952, 0.4481], ["O", 0.2545, 0.12, 0.7049], ["O", 0.0185, 0.027, 0.7025], ["Nb", 0.3896, 0.0294, 0.5514], ["Mg", 0.052, 0.2538, 0.2732], ["Nb", 0.9228, 0.5513, 0.3859], ["Mg", 0.0521, 0.4155, 0.7101], ["Mg", 0.5905, 0.7074, 0.6516], ["N", 0.9609, 0.5242, 0.4562], ["O", 0.9746, 0.6086, 0.5932], ["O", 0.7855, 0.1145, 0.7194], ["Nb", 0.6542, 0.9546, 0.7269], ["Mg", 0.0731, 0.3808, 0.3802], ["O", 0.4767, 0.3925, 0.7711], ["O", 0.2788, 0.8254, 0.7594], ["O", 0.9911, 0.9346, 0.5921], ["O", 0.7557, 0.8565, 0.5139], ["Mg", 0.8978, 0.3376, 0.4727], ["O", 0.2849, 0.0473, 0.2984], ["O", 0.0213, 0.5907, 0.7251], ["O", 0.5539, 0.3824, 0.4643], ["Mg", 0.6712, 0.5636, 0.4418], ["Mg", 0.6792, 0.1947, 0.5471], ["Mg", 0.1262, 0.2034, 0.8644], ["O", 0.724, 0.3585, 0.2766], ["Mg", 0.1388, 0.0881, 0.4136], ["O", 0.637, 0.1969, 0.3664], ["O", 0.2314, 0.1964, 0.352], ["Nb", 0.1292, 0.0446, 0.3071], ["Mg", 0.5784, 0.6814, 0.8522], ["O", 0.2339, 0.6616, 0.8321], ["Nb", 0.396, 0.5935, 0.4314], ["N", 0.0635, 0.4043, 0.5175], ["O", 0.488, 0.3877, 0.3203], ["O", 0.8888, 0.4002, 0.845], ["Mg", 0.6046, 0.4096, 0.5367], ["Mg", 0.9075, 0.5141, 0.7857], ["Mg", 0.0733, 0.5082, 0.2807], ["Mg", 0.9432, 0.6707, 0.6752], ["Mg", 0.1415, 0.5945, 0.5938], ["O", 0.7948, 0.7489, 0.4193], ["Nb", 0.9259, 0.2773, 0.8384], ["O", 0.3501, 0.4279, 0.4125], ["O", 0.1862, 0.6956, 0.5255], ["O", 0.8529, 0.622, 0.3267], ["O", 0.2169, 0.8787, 0.8717], ["O", 0.3624, 0.8771, 0.3724], ["N", 0.509, 0.1941, 0.5437], ["Mg", 0.168, 0.213, 0.6728], ["O", 0.7011, 0.8424, 0.7016], ["Mg", 0.28, 0.6925, 0.3557], ["O", 0.2476, 0.1994, 0.6111], ["Mg", 0.6773, 0.8127, 0.4415], ["Mg", 0.3224, 0.3841, 0.337], ["O", 0.868, 0.1622, 0.3068], ["Mg", 0.7904, 0.276, 0.3238], ["Mg", 0.1747, 0.7496, 0.6983], ["Mg", 0.6496, 0.6678, 0.5527], ["O", 0.8217, 0.965, 0.7845], ["O", 0.0323, 0.2534, 0.6736], ["O", 0.5195, 0.8321, 0.4644], ["O", 0.4366, 0.1904, 0.4071], ["O", 0.9864, 0.6546, 0.8347], ["Mg", 0.5224, 0.8811, 0.3912], ["O", 0.3292, 0.3924, 0.688], ["Mg", 0.391, 0.5565, 0.5616], ["O", 0.9379, 0.1302, 0.8803], ["Mg", 0.5867, 0.9744, 0.8541], ["Mg", 0.9048, 0.7551, 0.828], ["Mg", 0.5578, 0.1461, 0.6681], ["Mg", 0.4137, 0.2138, 0.7441], ["Mg", 0.6179, 0.4758, 0.8286], ["Mg", 0.3709, 0.7171, 0.7677], ["O", 0.0052, 0.7791, 0.5076], ["N", 0.5975, 0.5748, 0.7047], ["O", 0.827, 0.0056, 0.6287], ["O", 0.5553, 0.9641, 0.6761], ["Mg", 0.2241, 0.5013, 0.8181], ["Nb", 0.4288, 0.5089, 0.7387], ["O", 0.3942, 0.023, 0.6314], ["O", 0.9587, 0.5487, 0.2366], ["O", 0.5017, 0.4765, 0.5731], ["O", 0.5424, 0.1555, 0.7466], ["Mg", 0.8998, 0.5901, 0.5197], ["O", 0.0662, 0.8589, 0.7826], ["O", 0.297, 0.0723, 0.7922], ["O", 0.4829, 0.0497, 0.8493], ["Mg", 0.6297, 0.2081, 0.8176], ["Mg", 0.6748, 0.4679, 0.3187], ["O", 0.7479, 0.1366, 0.8373], ["O", 0.2398, 0.4926, 0.6029], ["O", 0.0482, 0.8621, 0.3008], ["O", 0.094, 0.1334, 0.794], ["O", 0.5532, 0.6266, 0.4594], ["O", 0.9518, 0.4331, 0.3455], ["Nb", 0.8308, 0.9656, 0.8559], ["Mg", 0.8493, 0.1692, 0.6488], ["O", 0.2184, 0.9925, 0.5611], ["Mg", 0.7358, 0.7334, 0.7449], ["O", 0.532, 0.8934, 0.7828], ["Nb", 0.6231, 0.2874, 0.4224], ["Mg", 0.2939, 0.5738, 0.6682], ["Mg", 0.1372, 0.8342, 0.4576], ["O", 0.7354, 0.2371, 0.6262], ["Mg", 0.1511, 0.1131, 0.5508], ["N", 0.2053, 0.5556, 0.4124], ["O", 0.2623, 0.7085, 0.6475], ["Mg", 0.6037, 0.8827, 0.5371], ["Nb", 0.6437, 0.4475, 0.7086], ["O", 0.9948, 0.4202, 0.6333], ["O", 0.9932, 0.0021, 0.3629], ["O", 0.7531, 0.7455, 0.6158], ["O", 0.0254, 0.1707, 0.5523], ["O", 0.3298, 0.936, 0.4824], ["Mg", 0.2034, 0.8634, 0.3386], ["O", 0.4526, 0.6714, 0.7043], ["O", 0.1983, 0.1881, 0.476], ["Mg", 0.4025, 0.208, 0.333], ["Mg", 0.3674, 0.7987, 0.5019], ["O", 0.1538, 0.6868, 0.3072], ["Nb", 0.1341, 0.5527, 0.4797], ["O", 0.5293, 0.7237, 0.5829], ["Nb", 0.1337, 0.0246, 0.7588], ["Nb", 0.8482, 0.4275, 0.6149], ["Mg", 0.9547, 0.1311, 0.7403], ["O", 0.1881, 0.9641, 0.4018], ["Mg", 0.0694, 0.8197, 0.578], ["O", 0.7207, 0.6769, 0.8152], ["N", 0.736, 0.4528, 0.3961], ["Mg", 0.0709, 0.2491, 0.4842], ["O", 0.1683, 0.395, 0.3167], ["O", 0.8782, 0.7737, 0.7032], ["O", 0.9664, 0.2958, 0.7695], ["O", 0.0872, 0.1197, 0.2564], ["Mg", 0.0857, 0.3325, 0.5918], ["Mg", 0.7529, 0.0925, 0.4539], ["O", 0.5153, 0.3003, 0.6744], ["H", 0.6613, 0.3058, 0.2518], ["H", 0.9519, 0.356, 0.2127], ["H", 0.8721, 0.4826, 0.2426], ["H", 0.8181, 0.1001, 0.281], ["H", 0.0015, 0.9224, 0.9004], ["H", 0.4646, 0.4666, 0.9004], ["H", 0.3118, 0.234, 0.9157], ["H", 0.592, 0.3096, 0.8957]]}, "definitions": "The barrier for holes is the channel's valence edge less the insulator's, and that for electrons is the insulator's conduction edge less the channel's. By our own rule, the glass's valence edge passes over one filled level for every 20 anions, which in oxides usually puts it 0.2 to 0.7 eV under the highest, and with nitrogen can put it further. Its conduction edge passes over up to as many empty levels that are spread over fewer than ten atoms.", "run_times": ["r²SCAN and HSE06 on the channel in our DFT code, 2 runs (3 to 12 atoms): 17 to 235 s each on 16 vCPUs (AMD EPYC, Intel Xeon).", "melt, quench and vibrations of the glass with PET-MAD, 6 runs (123 atoms): 2,647 to 3,826 s each on 4 vCPUs (AMD EPYC).", "r²SCAN relaxation of the glass in our DFT code, 6 runs (123 atoms): 185 to 620 s each on 16 vCPUs (AMD EPYC).", "levels of the glass in our DFT code, once with HSE06 and twice with dielectric-dependent PBE0, 6 runs (123 atoms): 442 to 707 s each on 16 vCPUs (AMD EPYC, Intel Xeon).", "melt and quench of the film with PET-MAD, 16 runs (180 atoms): 2,513 to 4,135 s each on 4 vCPUs (AMD EPYC).", "relaxation of the sheet on the film with PET-MAD and D3, 16 runs (216 atoms): 531 to 1,102 s each on 4 vCPUs (AMD EPYC).", "r²SCAN+rVV10 relaxation of the stack in our DFT code, 16 runs (216 atoms): 117 to 343 s each on 16 vCPUs (AMD EPYC, Intel Xeon)."]}